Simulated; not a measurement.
{"formula": "Sr2Zn3Ga", "space_group": "Cm", "property": "Bader charges", "method": {"name": "r²SCAN, with Bader's analysis of the density", "program": "our DFT code", "known_error": "In our tests on over 100 crystals, our DFT code's and VASP's mean charges of an element differed by 0.01 e in the median, and by about 0.3 e at most, in perchlorates, where our DFT code's match a calculation with all the electrons."}, "notes": ["A Bader charge is not an oxidation state: in a salt it's usually smaller, and in an alloy it also counts how the atoms share the space.", "Our own script averages the atoms' charges, and gives any maximum of the density on a bond between two like atoms of a non-metal or metalloid to those atoms.", "Electrons between the atoms, as in an electride, count as an atom's unless the density has a maximum there."], "structure": {"cell": {"a": 11.004, "b": 4.623, "c": 7.78, "beta": 134.29}, "sites": [["Sr", "2a", 0, 0, 0], ["Sr", "2a", 0.0883, 0, 0.5959], ["Zn", "2a", 0.3736, 0, 0.56], ["Zn", "2a", 0.7028, 0, 0.4072], ["Zn", "2a", 0.7144, 0, 0.0203], ["Ga", "2a", 0.3801, 0, 0.1949]], "relaxed_in": "r²SCAN", "starting_structure": "a calculated one from the Alexandria database"}, "values": {"mean_charges_e": {"Sr": 1.32, "Zn": -0.59, "Ga": -0.85}, "mean_basin_volumes_Å3": {"Sr": 20.1, "Zn": 24.7, "Ga": 27.4}}, "ground_state": {"method": "r²SCAN", "program": "our DFT code", "energy_above_hull_meV_per_atom": 0, "magnetic_order": "none"}, "run_times": {"this_property": ["Our DFT code, r²SCAN single point with Bader charges (6 atoms, 672 k-points): 46 s on 4 vCPUs (AMD EPYC)."]}}